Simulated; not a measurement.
{"formula": "MoFeRh14", "space_group": "P4/mmm", "property": "altermagnetism and spin splitting", "method": {"name": "r²SCAN", "program": "dft", "known_error": "Its classing of a given order agreed with a second analysis for all 137 antiferromagnets in our tests, so it is as sure as the calculated order and structure."}, "notes": ["In the calculated order, spins are opposed in all of the Fe–Fe pairs at 5.38 Å and in none at 7.59 Å. The real crystal's pattern can be another.", "The remaining notes are on the crystal's structure and ground state.", "r²SCAN puts the magnetic metals Cr, Fe and Co too low in energy beside many of their compounds, so one that has been made can seem unstable, most of all where that element is among its competing phases.", "r²SCAN can give a metal moments that are too large, or that the real one lacks, and can choose the wrong order."], "values": {"is_altermagnet": false, "largest_spin_moment_within_a_sphere_μB": 3.38}, "structure": {"cell": {"a": 5.383, "c": 7.589}, "sites": [["Mo", "1a", 0, 0, 0], ["Fe", "1c", 0.5, 0.5, 0], ["Rh", "1b", 0, 0, 0.5], ["Rh", "1d", 0.5, 0.5, 0.5], ["Rh", "2e", 0, 0.5, 0.5], ["Rh", "2f", 0, 0.5, 0], ["Rh", "8r", 0.25, 0.25, 0.2474]], "relaxed_in": "r²SCAN", "starting_structure": "a calculated one from the Alexandria database"}, "ground_state": {"method": "r²SCAN", "program": "dft", "energy_above_hull_meV_per_atom": 28, "magnetic_order": "antiferromagnetic"}, "notes_on_the_results": {"notes": ["It isn't an altermagnet, since a translation takes one spin's atoms to the other's, which makes the two spins' bands the same at every k-point. None of the orders that were searched is one."]}}